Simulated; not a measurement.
{"formula": "Li2AcUF8", "space_group": "I-4", "property": "Bader charges", "method": {"name": "r²SCAN+U (U = 1 eV on uranium), with Bader's analysis of the density", "program": "our DFT code", "known_error": "In our tests on over 100 crystals, our DFT code's and VASP's mean charges of an element differed by 0.01 e in the median, and by about 0.3 e at most, in perchlorates, where our DFT code's match a calculation with all the electrons."}, "notes": ["A Bader charge is not an oxidation state: in a salt it's usually smaller, and in an alloy it also counts how the atoms share the space.", "Our own script averages the atoms' charges, and gives any maximum of the density on a bond between two like atoms of a non-metal or metalloid to those atoms.", "The values leave out spin–orbit coupling.", "The remaining notes are on the crystal's structure and ground state.", "The ground state's moments on uranium are the spins alone, without the orbital moments that spin–orbit coupling brings. The real moments on uranium, and their order, may be quite different, or they may vanish.", "In our tests on UO₂, CeO₂ and CeF₃, the gap in r²SCAN+U was about 1 to 3 eV too narrow (against the measured gaps in Chen and Kaltsoyannis, J. Phys. Chem. C 126, 11426, 2022; Lukens et al., Chemical Science, 2023; and Itoh et al., Journal of Luminescence, 2009).", "With spin–orbit coupling a gap in r²SCAN+U is usually too narrow, so it needn't be nearer the real one than the gap without.", "r²SCAN+U can choose the wrong magnetic order, or give one to a crystal that really has none."], "caution": "The crystal's structure or ground state is in some doubt; see the notes after the results.", "values": {"mean_charges_e": {"Li": 0.92, "Ac": 2.49, "U": 2.4, "F": -0.84}, "mean_basin_volumes_Å3": {"Li": 3.1, "Ac": 20.6, "U": 18.7, "F": 15.6}}, "structure": {"cell": {"a": 5.345, "c": 11.914}, "sites": [["Li", "2a", 0, 0, 0], ["Li", "2c", 0, 0.5, 0.25], ["Ac", "2b", 0, 0, 0.5], ["U", "2d", 0, 0.5, 0.75], ["F", "8g", 0.1388, 0.2705, 0.9188], ["F", "8g", 0.1524, 0.7711, 0.3263]], "relaxed_in": "r²SCAN+U (U = 1 eV on uranium)", "starting_structure": "a calculated one from the Alexandria database"}, "ground_state": {"method": "r²SCAN+U", "program": "our DFT code", "energy_above_hull_meV_per_atom": 62, "magnetic_order": "ferromagnetic", "kind_of_order_is_decided_in_this_method": false}, "notes_on_the_results": {"notes": ["The remaining notes are on the crystal's structure and ground state.", "The magnetic order is undecided, since the lowest states are too close to rank with confidence.", "The gap depends on the order: in r²SCAN+U and on the same k-points, another state, with opposed spins and no net moment, has a gap that is 0.08 eV wider.", "An order of the f orbitals strains the crystal by up to 0.6% and shifts atoms by up to 0.04 Å, which is averaged out in the structure that is given."]}, "run_times": {"this_property": ["Our DFT code, r²SCAN+U single point with Bader charges (12 atoms, 240 k-points, spin-polarised): 24 s on 16 vCPUs (AMD EPYC)."]}}